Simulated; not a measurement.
{"formula": "SrMg2Ga2N4", "space_group": "Cm", "property": "Bader charges", "method": {"name": "r²SCAN, with Bader's analysis of the density", "program": "our DFT code", "known_error": "In our tests on over 100 crystals, our DFT code's and VASP's mean charges of an element differed by 0.01 e in the median, and by about 0.3 e at most, in perchlorates, where our DFT code's match a calculation with all the electrons."}, "notes": ["Sites are numbered by element in the order of the structure's list, and are given only where an element's atoms differ by 0.05 e or more.", "A Bader charge is not an oxidation state: in a salt it's usually smaller, and in an alloy it also counts how the atoms share the space.", "Our own script averages the atoms' charges, and gives any maximum of the density on a bond between two like atoms of a non-metal or metalloid to those atoms.", "The remaining notes are on the crystal's structure and ground state.", "The gap in r²SCAN is typically 20 to 30% too narrow, by our tests."], "structure": {"cell": {"a": 11.745, "b": 3.339, "c": 8.31, "beta": 134.86}, "sites": [["Sr", "2a", 0, 0, 0], ["Mg", "2a", 0.1823, 0, 0.5488], ["Mg", "2a", 0.6424, 0, 0.8178], ["Ga", "2a", 0.3727, 0, 0.1779], ["Ga", "2a", 0.8181, 0, 0.4563], ["N", "2a", 0.2605, 0, 0.8577], ["N", "2a", 0.4048, 0, 0.6373], ["N", "2a", 0.5976, 0, 0.3474], ["N", "2a", 0.785, 0, 0.1925]], "relaxed_in": "r²SCAN", "starting_structure": "a calculated one from the Materials Project"}, "values": {"mean_charges_e": {"Sr": 1.5, "Mg": 1.68, "Ga": 1.54, "N": -1.98}, "charges_of_unlike_sites_e": {"N1": -2.18, "N2": -1.95, "N3": -2.02, "N4": -1.78}, "mean_basin_volumes_Å3": {"Sr": 16.6, "Mg": 5.2, "Ga": 10.0, "N": 17.1}}, "ground_state": {"method": "r²SCAN", "program": "our DFT code", "energy_above_hull_meV_per_atom": 0, "magnetic_order": "none"}, "run_times": {"this_property": ["Our DFT code, r²SCAN single point with Bader charges (9 atoms, 375 k-points): 24 s on 4 vCPUs (AMD EPYC)."]}}